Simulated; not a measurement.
{"formula": "BaTiO3", "space_group": "P4mm", "property": "the elastic constants, and the bulk, shear and Young's moduli", "method": {"name": "small strains, starting from the crystal as relaxed in BLYP", "program": "our DFT code", "run_in": "BLYP", "as_run": ["Our DFT code strained the relaxed crystal, in BLYP."], "in_general": "The cell is strained slightly along each independent direction, its atoms are relaxed, and the elastic constants are read from the stresses, in the ground state's own method and magnetic order. The moduli are Hill's means for a dense polycrystal at 0 K. They say how a perfect crystal gives at first, and nothing of when it yields or breaks. Our DFT code, VASP or ABINIT gives the forces and stresses, and our own scripts fit the constants to them. Outside our DFT code they also relax the atoms, and they correct VASP's stress for its cutoff."}, "notes": ["Our DFT code strained the relaxed crystal, in BLYP."], "caution": "Some of these results are doubtful; see the notes after them.", "structure": {"cell": {"a": 3.97, "c": 4.567}, "sites": [["Ba", "1a", 0, 0, 0], ["Ti", "1b", 0.5, 0.5, 0.4973], ["O", "1b", 0.5, 0.5, 0.1062], ["O", "2c", 0.5, 0, 0.5695]], "relaxed_in": "BLYP", "starting_structure": "a measured one from the Crystallography Open Database"}, "values": {"bulk_modulus_in_GPa": null, "shear_modulus_in_GPa": null, "Young's_modulus_in_GPa": null}, "notes_on_the_results": {"notes": ["Stiffness: no reliable result. Two cells with opposite strains lie on average 0.29 meV per atom lower than they would if their stress were linear in the strain, so the stresses give no reliable elastic constants. That happens where the atoms are about to shift off their places, and any strain of that kind tips them.", "A linear fit to the stresses all the same gives, in GPa, C₁₁ = 215, C₁₂ = 104, C₁₃ = 66.4, C₃₃ = 34.5, C₄₄ = 29.2, C₆₆ = 102 (atoms relaxed under strains of about 1%, x along a and y in the plane of a and b). Hill's mean of those gives a bulk modulus of 61.0 GPa and a shear modulus of 30.1 GPa. These numbers may be far off, and don't count as results."]}, "run_times": {"this_calculation": ["Our DFT code, BLYP relaxation in a fixed cell for the elastic constants, 5 runs (5 atoms, 250 k-points): from 5 s (2 steps) to 31 s (7 steps) on 4 vCPUs, summing to 82 s."]}}